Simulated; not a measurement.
{"step": "Si• + H₂S → Si–SH + H", "site": "a dangling bond on Si, backed by three C", "place": "0.7 Å into the 4H-SiC from interface 1, the Si face, (0001), of 4H-SiC under nitrided SiO₂", "stack": "nitrided SiO₂ on the polar faces of 4H-SiC", "series": ["a molecule that passivates one dangling bond and frees an H atom (at H183, a dangling bond on Si, backed by three C) in a stack of nitrided SiO₂ on the polar faces of 4H-SiC, by the molecule"], "model": "The clean cell has 283 atoms and is 11.1 × 11.1 Å in the plane. It repeats 15 Å of 4H-SiC and 12 Å of amorphous SiO₂, with no vacuum. In the plane the 4H-SiC has r²SCAN's lattice constant (a = 3.078 Å). The film is one small, fully bonded network of about 2.3 g/cm³, which stands in for the glass. It has five N atoms near interface 1, but its band edges and permittivity are taken as the pure oxide's. Interface 1 has six Si–O and five Si–N bonds to the film, with one C adatom on three Si. Interface 2 has three C–Si and three C–O bonds to the film, with eight threefold N atoms in place of C. The cell is one of 48 networks that were annealed by switching bonds under a model of springs, with three H atoms on chosen sorts of site. The learned potential PET-MAD relaxed the lowest, and r²SCAN chose among eight for a low energy, a clean gap, a small field in the channel and a usual density. The cell was aged until 47 anneals and pushes with PET-MAD proposed nothing that r²SCAN put 0.01 eV lower. r²SCAN then relaxed its atoms and its period. A real interface has many local structures, and this is only one.", "method": "Plane-wave PAW DFT in our DFT code, with waves that fade out about a cutoff of 510 eV and end at 561, the one k-point (¼, ¼, ¼) and 0.01 eV of Gaussian smearing. A model of springs sketched routes for this step, with its possible partners and the sides from which they meet. PET-MAD and another learned potential followed those, and proposed 7 routes. The meta-GGA r²SCAN took a single point at each one's top, and relaxed the ends of each, with all atoms free in a fixed lattice. It ran a climbing-image nudged elastic band of five inner images on 2 of them, and the one with about the lowest top is given, with a preference for the named bonds and for low ends. The screened hybrid HSE06 then relaxed that route's ends and band again. The values in the double range-separated hybrid HISS and the long-range corrected hybrid LC-ωPBE are single points on HSE06's structures. The values in r²SCAN+rVV10 and the GGA RPBE are single points on r²SCAN's structures. The periodic images of each stage's fitted dipole are removed by this study's own model of layered dielectrics. Every functional's start, top and end were solved with a search for lower electronic states. This is one step at one site of one model, and another mechanism can be lower. The energies have no vibrations, tunnelling or temperature.", "known_errors": "Against 10 measured activation energies of H₂'s reaction with dangling bonds and of the H's loss, with zero-point terms, HSE06 was 0.35 eV off on average (16% of their size). That missed our marks, but beat predicting no change between like cases. The others' mean misses were: HISS 0.36 eV (17%), r²SCAN 0.39 eV (18%). At the Si and Ge of a channel, its barriers counted from H₂ in the gas were on average 0.33 eV too low (21%), and its energies to free an H atom 0.48 eV too high (18%). Some of the measured barriers count from H₂ dissolved in the oxide, which could move that first error by 0.1 eV (6%) either way. Those are all in Si, SiGe, SiC or SiO₂, and no other material's, passivant's or step's energy was checked. In 162 cases drawn at random, a wider search from another seed found a top over 0.1 eV lower in r²SCAN for 11, by up to 1.05 eV (65% of its barrier). In 124 cases, VASP's r²SCAN barrier on the same structures differed by 0.01 eV on average (0.9%). A site alone was relaxed once from the clean stack's structure, with no search for lower forms. ", "notes": ["In HSE06 and r²SCAN the step between the relaxed ends differs from its name, as Si177–S284 is bonded at both ends.", "In HSE06 the end lies under 0.03 eV below the top, and so is hardly a minimum.", "In r²SCAN the end reacted as it relaxed, so it was relaxed again with S284–H286 held apart, at about a learned potential's distance. It is no minimum, and energies that count from it depend on that distance.", "In r²SCAN the program warned that the band's barrier is doubtful.", "In r²SCAN no point of the path is higher than its end, which stands for the top."], "conventions": "The reaction energy is the end's less the start's. Each is this route's own local minimum, with the reactants or the products side by side, and their lowest form can lie well under it. Atoms keep their numbers in the clean stack, but for added ones and the site's own H, which follow those, and z runs across the layers. Each near atom is given in one periodic image, so a bond may cross the cell's edge. An IAO charge is an atom's charge in our DFT code's intrinsic atomic orbitals.", "bonds_in_HSE06": {"broken": ["S284–H286"]}, "barrier_eV": {"HSE06": 0.24, "HISS": 0.16, "LC-ωPBE": 0.08, "r²SCAN": 0.19, "r²SCAN+rVV10": 0.17, "RPBE": 0.38}, "reverse_barrier_eV": {"HSE06": 0.02, "HISS": 0.06, "LC-ωPBE": 0.09, "r²SCAN": 0.0, "r²SCAN+rVV10": 0.0, "RPBE": 0.0}, "reaction_energy_eV": {"HSE06": 0.22, "HISS": 0.11, "LC-ωPBE": -0.01, "r²SCAN": 0.19, "r²SCAN+rVV10": 0.17, "RPBE": 0.38}, "eV over the neutral dangling bond alone and H₂S in the gas": {"start": {"HSE06": 0.93, "HISS": 0.89, "LC-ωPBE": 0.98, "r²SCAN": 0.63, "r²SCAN+rVV10": 0.24, "RPBE": 1.58}, "top": {"HSE06": 1.17, "HISS": 1.05, "LC-ωPBE": 1.07, "r²SCAN": 0.82, "r²SCAN+rVV10": 0.41, "RPBE": 1.97}, "end": {"HSE06": 1.15, "HISS": 1.0, "LC-ωPBE": 0.98, "r²SCAN": 0.82, "r²SCAN+rVV10": 0.41, "RPBE": 1.97}}, "agreement_of_the_functionals": {"spread_of_the_barrier": "0.30 eV, or 125% of HSE06's barrier", "all_give_the_reaction_energy_one_sign": false}, "paths": {"HSE06": {"distance_along_it_angstrom": [0.0, 0.27, 0.54, 0.82, 0.92, 1.28, 1.51], "uncorrected_energy_eV": [0.0, 0.01, 0.19, 0.24, 0.24, 0.23, 0.22], "lengths_angstrom": {"Si177–S284": [2.32, 2.29, 2.17, 2.13, 2.12, 2.11, 2.11], "S284–H286": [1.4, 1.42, 1.73, 2.07, 2.18, 2.51, 2.7]}}, "r²SCAN": {"distance_along_it_angstrom": [0.0, 0.22, 0.48, 0.73, 0.97, 1.44, 1.49], "uncorrected_energy_eV": [0.0, 0.01, 0.16, 0.18, 0.18, 0.19, 0.19], "lengths_angstrom": {"Si177–S284": [2.31, 2.28, 2.17, 2.14, 2.13, 2.12, 2.12], "S284–H286": [1.42, 1.44, 1.78, 2.07, 2.3, 2.74, 2.79]}}}, "hydrogen's_vibrations_in_r²SCAN": {"moving_atoms_with_all_others_held": ["H286"], "harmonic_modes_per_cm": {"start": [564, 843, 1861], "top": [193, 400, 510], "end": [193, 400, 510]}, "zero_point_energy_to_add_eV": {"barrier": {"H": -0.134, "D": -0.095}, "reverse_barrier": {"H": 0.0, "D": 0.0}, "reaction_energy": {"H": -0.134, "D": -0.095}}}, "electrons_in_HSE06": {"gap of 4H-SiC, eV": 3.13, "start": {"iao_charges": {"S284": 0.01, "H285": 0.1, "H286": 0.02, "Si177": 0.78}, "hirshfeld_spins": {"Si177": 0.28, "S284": 0.23, "H286": 0.14, "C163": 0.06}, "localised orbitals over the valence edge of 4H-SiC": [{"eV": 2.13, "spin": "up", "filling": 1.0, "largest_shares": {"Si177": 0.27, "S284": 0.19, "H286": 0.17, "C163": 0.07}}, {"eV": 3.75, "spin": "down", "filling": 0.0, "largest_shares": {"Si177": 0.12, "S284": 0.06, "H286": 0.06, "C163": 0.03}}]}, "top": {"iao_charges": {"S284": -0.17, "H285": 0.12, "H286": -0.06, "Si177": 0.96}, "hirshfeld_spins": {"H286": 0.58, "S284": 0.13}, "localised orbitals over the valence edge of 4H-SiC": [{"eV": 0.67, "spin": "up", "filling": 1.0, "largest_shares": {"H286": 0.43, "S284": 0.28}}]}, "end": {"iao_charges": {"S284": -0.23, "H285": 0.12, "H286": 0.0, "Si177": 0.97}, "hirshfeld_spins": {"H286": 0.71}, "localised orbitals over the valence edge of 4H-SiC": [{"eV": -0.4, "spin": "down", "filling": 1.0, "largest_shares": {"S284": 0.2, "C152": 0.05, "N188": 0.05}}, {"eV": -0.33, "spin": "up", "filling": 1.0, "largest_shares": {"S284": 0.33, "H286": 0.16}}]}}, "ends_in_HSE06": {"start": [{"atom": "S284", "bonds_angstrom": {"H285": 1.338, "H286": 1.403, "Si177": 2.321}, "bond_angles_degrees": [92.1, 95.6, 141.9]}, {"atom": "H285", "bonds_angstrom": {"S284": 1.338}}, {"atom": "H286", "bonds_angstrom": {"S284": 1.403}}, {"atom": "Si177", "bonds_angstrom": {"C161": 1.898, "C164": 1.901, "C163": 1.904, "S284": 2.321}, "bond_angles_degrees": [93.2, 105.4, 109.2, 110.8, 111.8, 125.4]}], "end": [{"atom": "S284", "bonds_angstrom": {"H285": 1.337, "Si177": 2.111}, "bond_angles_degrees": [96.8]}, {"atom": "H285", "bonds_angstrom": {"S284": 1.337}}, {"atom": "H286", "bonds_angstrom": {}}, {"atom": "Si177", "bonds_angstrom": {"C161": 1.891, "C164": 1.894, "C163": 1.896, "S284": 2.111}, "bond_angles_degrees": [97.7, 108.7, 110.1, 110.4, 113.0, 116.6]}]}, "near_atoms_in_HSE06_angstrom": {"start": {"H286": [0.31, -0.09, -0.25], "S284": [0.96, -0.97, -1.13], "O272": [0.95, 0.82, 2.1], "O255": [-1.72, -0.49, -1.76], "H285": [2.16, -0.58, -0.71], "O263": [0.89, -1.88, 1.59], "Si214": [0.42, -0.67, 2.54], "N188": [0.74, 2.1, -1.62], "O238": [-2.56, -1.0, 0.52], "O243": [-1.18, -0.72, 2.69], "O225": [-0.66, 3.14, 0.61], "Si220": [-0.52, 3.11, -1.01], "Si199": [2.35, 2.41, -1.1], "Si177": [1.56, -1.21, -3.36], "O251": [3.4, 1.29, -1.71], "O226": [3.12, -2.76, 0.49], "C161": [-0.18, -1.75, -3.88], "C164": [1.97, 0.55, -3.96], "O273": [4.61, 0.2, 0.55], "N186": [4.34, -1.7, -1.62], "Si210": [3.85, -3.17, -0.86], "Si205": [5.32, -0.7, -0.6], "C163": [2.88, -2.42, -4.02], "Si176": [2.53, -4.13, -3.38], "Si179": [4.53, -1.89, -3.34], "Si146": [-0.15, -1.72, -5.8], "Si149": [1.99, 0.53, -5.84], "Si148": [2.86, -2.42, -5.87]}, "top, those over 0.1 Å from the start": {"H286": [0.0, 0.0, 0.0], "S284": [1.15, -1.16, -1.27], "H285": [2.29, -0.58, -0.87]}, "end, those over 0.1 Å from the start": {"H286": [-0.47, 0.45, 0.13], "S284": [1.18, -1.17, -1.28], "H285": [2.35, -0.63, -0.92], "O263": [0.93, -1.84, 1.51]}}, "other_routes_in_r²SCAN": ["Its top lies 0.01 eV over the given one's, and in it Si177–S284 doesn't change as named."], "run_times": ["r²SCAN relaxation in our DFT code (283 atoms): 42 s on 16 vCPUs (AMD EPYC).", "r²SCAN single point with a search for lower states in our DFT code, 2 runs (282 to 283 atoms): 96 to 303 s each on 16 vCPUs (AMD EPYC, Intel Xeon).", "sketches of the reaction's routes from a model of springs: 4 s on 2 vCPUs (AMD EPYC).", "searches for saddles and their ends with a learned potential, and not DFT (285 atoms): 13 s on one shared H100.", "r²SCAN single point in our DFT code, 7 runs (285 atoms): 61 to 148 s each on 16 vCPUs (AMD EPYC, AMD EPYC 9755, Intel Xeon, Intel Xeon 6975P-C).", "r²SCAN relaxation of a reaction's end in our DFT code, 17 runs (282 to 285 atoms): 91 to 863 s each on 16 vCPUs (AMD EPYC, AMD EPYC 9755, Intel Xeon, Intel Xeon Platinum 8488C).", "search of the reaction's routes with the learned potential PET-MAD (285 atoms): 1,356 s on 16 vCPUs (AMD EPYC).", "r²SCAN elastic band in our DFT code, 2 runs (285 atoms): 2,428 to 3,316 s each on 16 vCPUs (Intel Xeon, Intel Xeon 6975P-C).", "r²SCAN single point with a search for lower states in our DFT code, 2 runs (285 atoms): 13 s each on one H100.", "HSE06 relaxation in our DFT code (283 atoms): 272 s on 16 vCPUs (AMD EPYC).", "HSE06 single point with a search for lower states in our DFT code, 4 runs (283 to 285 atoms): 34 to 37 s each on one H100.", "HSE06 relaxation of a reaction's end in our DFT code, 2 runs (285 atoms): 20 to 23 s each on one H100.", "HSE06 elastic band in our DFT code (285 atoms): 158 s on one H100.", "HSE06 relaxation of a reaction's end in our DFT code (282 atoms): 18 s on one H200.", "HSE06 single point with a search for lower states in our DFT code (282 atoms): 27 s on one H200.", "HISS single point with a search for lower states in our DFT code, 3 runs (285 atoms): 48 to 50 s each on one H100.", "HISS single point with a search for lower states in our DFT code, 2 runs (282 to 283 atoms): 48 to 56 s each on one H200.", "RPBE single point with a search for lower states in our DFT code, 2 runs (285 atoms): 12 s each on one H100.", "RPBE single point with a search for lower states in our DFT code, 2 runs (282 to 283 atoms): 116 to 126 s each on 16 vCPUs (AMD EPYC).", "r²SCAN+rVV10 single point with a search for lower states in our DFT code, 2 runs (285 atoms): 13 s each on one H100.", "r²SCAN+rVV10 single point with a search for lower states in our DFT code, 2 runs (282 to 283 atoms): 126 to 220 s each on 16 vCPUs (AMD EPYC, Intel Xeon).", "LC-ωPBE single point with a search for lower states in our DFT code, 3 runs (285 atoms): 69 to 79 s each on one H100.", "LC-ωPBE single point with a search for lower states in our DFT code, 2 runs (282 to 283 atoms): 71 to 79 s each on one H200.", "r²SCAN displacements of hydrogen in our DFT code, 2 runs (285 atoms): 402 to 535 s each on 16 vCPUs (AMD EPYC 9755, Intel Xeon 6975P-C)."]}